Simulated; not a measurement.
{"material": "amorphous As₄₇Te₅₃", "family": "selector and phase-change alloys", "design": {"base": "Te", "second": "As", "second_percent": 47, "third": null, "third_percent": 0, "fourth": null, "fourth_percent": 0}, "nominal_atomic_percent": {"As": 47.0, "Te": 53.0}, "method": "One cell of this glass, which learned potentials quenched from the melt and DFT then relaxed. One cell's values scatter about the glass's. The melts were cooled under a load, which was chosen to bring six trial glasses near their measured densities. So fast a quench leaves more disorder than a real glass has, and the composition may really crystallise or unmix. VASP then calculated the cells in r²SCAN+rVV10 at one k-point, without spin. A cell counts as relaxed if no force is over 0.15 eV/Å. A learned potential proposes how the ions follow a strain or a field, and directions in which it slides are pinned. That can leave one cell's modulus a fifth too high. The moduli are Voigt's averages, an upper bound. Neighbours are counted within 0.4 Å of the sum of their covalent radii but not across four-membered rings, and their means are over the atoms. The mean bond length averages each kind of bond's median. The formation energy is from the elements' crystals and molecules, whose runs had their own cutoff and k-meshes, with no correction. The electrons' responses are plain r²SCAN's. The spectrum is of independent electrons on a finer mesh, with the empty bands raised by HSE06's shift. Tauc's line is fitted where α is 100,000 to 400,000 per cm. The index is at 1550 nm, from that spectrum alone. The index leaves out the defects' absorption, below the Tauc gap or under 0.25 eV in r²SCAN. A nearly gapless cell's index can be a fifth from the others'.", "check_against_measurements": {"summary": "Against measurements on chalcogenide films and glasses, this method's mean error, and its root-mean-square error in a change, were: density 3% low and 4% (32 cases, and 1 with no value); Young's modulus 14% low and 20% (32 cases); index 7% high and 11% (18 cases); dielectric constant κ 4% high and 24% (8 cases, and 2 with no value); Tauc gap 22% low and 29% (27 cases). Over amorphous materials of all sorts, they were 1% high and 2% for 50 bond lengths, and 1% high and 13% for 53 coordination numbers. Between like materials the Tauc gap did no better than predicting no change. There were too few cases to judge dielectric constant κ. No formation energy or thermal conductivity was compared.", "properties": {"density": {"bar": "met", "least_change_taken_as_resolved": "10%"}, "Young's modulus": {"bar": "missed, with an error in a change of 20%, against a bar of 13% and 44% for predicting no change", "least_change_taken_as_resolved": "22%"}, "refractive index": {"bar": "missed, with an error in a change of 11%, against a bar of 3.5% and 22% for predicting no change", "least_change_taken_as_resolved": "13%"}, "mean bond length": {"bar": "missed, with an error in a change of 2.7% among films, against a bar of 2% and 22% for predicting no change", "least_change_taken_as_resolved": "4%"}, "mean coordination number": {"bar": "missed, with an error in a change of 13% (15% among films), against a bar of 10% and 69% for predicting no change", "least_change_taken_as_resolved": "17%"}}, "failed": {"Tauc gap, between like materials": "an error in a change of 29%, against a bar of 9% and 24% for predicting no change"}}, "atoms_in_the_cell": {"As": 48, "Te": 54}, "density_g_per_cm3": 5.325, "youngs_modulus_gpa": 18.844, "mean_coordination": 2.569, "mean_bond_length_angstrom": 2.649, "formation_energy_ev_per_atom": 0.127, "bulk_modulus_gpa": 15.539, "shear_modulus_gpa": 7.259, "failures": [], "structure_from_the_learned_potential": {"cubic_cell_side_angstrom": 14.631, "positions_angstrom": {"As": [[3.147, 9.577, 7.799], [4.303, 11.344, 4.35], [11.486, 0.156, 9.388], [12.475, 8.212, 3.115], [8.282, 5.071, 11.509], [13.664, 10.203, 6.367], [6.657, 7.855, 2.733], [10.974, 0.244, 0.494], [13.71, 8.152, 12.009], [6.425, 11.8, 5.623], [4.253, 4.802, 10.482], [0.819, 8.765, 5.433], [6.311, 4.649, 6.058], [7.071, 1.665, 9.608], [10.194, 6.016, 0.992], [8.614, 10.829, 2.242], [2.738, 0.701, 13.437], [6.793, 8.781, 8.927], [3.646, 2.761, 7.603], [4.649, 4.862, 2.573], [0.348, 0.551, 7.961], [0.298, 13.674, 12.763], [0.135, 12.15, 3.218], [1.395, 0.526, 1.285], [2.759, 0.222, 5.553], [11.023, 3.308, 2.172], [6.062, 0.729, 11.695], [11.648, 6.873, 12.576], [13.685, 12.014, 1.02], [5.805, 9.779, 14.386], [13.883, 14.403, 0.357], [4.454, 13.906, 0.007], [7.553, 2.566, 3.074], [0.728, 5.864, 9.574], [6.882, 4.859, 3.692], [2.616, 13.002, 1.47], [1.159, 3.512, 10.234], [0.882, 6.509, 11.95], [1.158, 2.877, 7.842], [5.138, 6.83, 6.329], [13.813, 0.543, 10.159], [3.712, 2.457, 5.14], [10.01, 3.9, 5.411], [5.676, 6.423, 0.871], [11.707, 9.691, 4.966], [6.223, 10.224, 2.104], [10.975, 2.641, 14.395], [3.046, 6.582, 9.157]], "Te": [[3.305, 3.195, 13.758], [12.396, 3.879, 6.579], [13.952, 8.215, 0.035], [14.066, 6.675, 4.58], [0.883, 9.679, 2.975], [10.96, 14.135, 11.959], [11.601, 6.946, 6.657], [4.327, 13.932, 3.639], [4.395, 0.168, 7.726], [7.646, 9.215, 11.34], [8.93, 9.943, 7.835], [8.035, 4.548, 0.617], [7.379, 9.395, 5.423], [10.36, 6.341, 10.35], [4.503, 6.345, 12.582], [1.496, 3.382, 4.034], [1.156, 10.083, 9.505], [6.884, 12.91, 11.224], [13.49, 4.344, 1.921], [2.5, 11.653, 6.306], [3.601, 8.423, 0.609], [12.829, 0.97, 6.463], [8.646, 5.724, 6.856], [8.282, 0.062, 0.279], [6.636, 5.218, 9.416], [4.99, 10.763, 9.22], [0.293, 0.921, 3.71], [1.207, 11.538, 14.086], [9.348, 1.643, 6.605], [5.3, 2.496, 1.391], [3.491, 0.711, 10.853], [2.31, 12.785, 10.322], [11.074, 0.807, 3.083], [6.943, 1.226, 5.311], [4.302, 7.643, 3.953], [9.066, 2.521, 11.117], [7.983, 12.942, 3.736], [4.531, 11.764, 13.075], [9.972, 10.587, 10.454], [10.115, 12.554, 6.348], [13.524, 3.326, 13.921], [13.196, 3.058, 10.536], [12.82, 12.118, 12.133], [1.166, 6.355, 0.794], [2.78, 5.677, 6.629], [10.83, 9.274, 13.55], [2.728, 8.403, 11.598], [8.161, 14.003, 8.927], [8.643, 12.012, 14.468], [10.17, 6.894, 3.483], [8.662, 7.757, 14.39], [11.925, 12.346, 8.502], [13.246, 8.454, 8.285], [12.163, 12.199, 4.017]]}}, "structure_relaxed_by_dft": {"cubic_cell_side_angstrom": 14.843, "positions_angstrom": {"As": [[3.078, 9.688, 8.209], [4.468, 11.399, 4.309], [11.613, 0.141, 9.559], [12.45, 8.307, 3.213], [8.449, 5.209, 11.552], [13.902, 10.443, 6.395], [6.603, 8.247, 3.031], [11.076, 0.695, 0.277], [13.782, 8.03, 12.288], [6.543, 12.082, 5.616], [4.369, 4.868, 10.719], [1.005, 9.265, 5.393], [6.385, 4.617, 6.113], [7.123, 1.87, 9.533], [10.222, 6.459, 1.102], [8.561, 11.254, 2.263], [2.862, 0.679, 13.733], [6.731, 9.204, 9.24], [3.629, 2.522, 7.89], [4.877, 4.992, 2.649], [0.334, 0.403, 8.167], [0.311, 13.931, 12.989], [14.567, 12.358, 3.223], [1.445, 0.526, 1.32], [2.734, 14.822, 5.689], [11.597, 4.002, 1.497], [6.175, 0.93, 11.676], [11.611, 6.843, 12.673], [13.791, 12.34, 0.86], [5.641, 9.975, 14.641], [14.104, 14.743, 0.334], [4.487, 14.005, 0.149], [7.787, 2.73, 3.223], [0.736, 5.846, 9.664], [7.117, 5.04, 3.802], [2.594, 13.177, 1.585], [1.089, 3.462, 10.304], [0.758, 6.36, 12.131], [1.107, 2.752, 7.932], [5.356, 6.906, 6.578], [13.954, 0.572, 10.329], [3.795, 2.209, 5.454], [10.214, 3.406, 5.37], [5.775, 6.795, 1.127], [11.851, 9.818, 5.118], [6.172, 10.565, 2.154], [11.261, 3.012, 14.079], [3.075, 6.618, 9.4]], "Te": [[3.436, 3.19, 14.058], [12.677, 3.396, 6.528], [13.761, 7.942, 0.134], [14.094, 6.731, 4.544], [0.76, 9.968, 2.903], [11.032, 14.431, 12.125], [12.346, 6.68, 6.704], [4.325, 14.064, 3.691], [4.376, 14.816, 7.902], [7.699, 9.615, 11.595], [9.111, 9.974, 8.128], [8.659, 4.417, 0.73], [7.787, 9.8, 5.498], [10.404, 6.563, 10.343], [4.368, 6.278, 12.958], [1.728, 3.336, 4.237], [1.061, 10.356, 9.812], [7.015, 13.305, 11.267], [14.428, 3.842, 1.44], [2.499, 11.494, 6.332], [3.684, 8.385, 0.76], [13.085, 0.576, 6.524], [8.84, 4.888, 7.131], [8.435, 0.392, 0.206], [6.651, 5.771, 9.688], [4.892, 11.126, 9.519], [0.529, 0.878, 3.82], [1.183, 11.761, 14.269], [9.612, 0.995, 6.261], [5.588, 2.686, 1.499], [3.563, 0.692, 11.145], [2.155, 12.954, 10.495], [11.606, 1.699, 2.708], [6.95, 1.423, 5.442], [4.354, 8.051, 4.396], [9.158, 2.705, 10.984], [7.883, 13.365, 3.693], [4.489, 11.975, 13.314], [10.204, 10.685, 10.725], [10.276, 12.274, 6.857], [13.905, 3.263, 13.476], [13.313, 3.136, 10.44], [12.97, 12.466, 12.338], [1.006, 6.237, 0.975], [3.049, 5.667, 6.867], [11.036, 9.271, 13.714], [2.609, 8.244, 11.976], [8.309, 14.432, 8.947], [8.678, 12.483, 14.734], [10.218, 6.919, 3.699], [8.675, 8.301, 14.815], [12.135, 12.469, 8.887], [13.794, 8.631, 8.306], [11.969, 11.997, 3.653]]}}, "run_times": ["melt and quench on a learned NEP in LAMMPS, and an anneal on PET-MAD-S 1.6, 6 runs (98 to 102 atoms): 1,004 to 1,055 s each on 4 vCPUs (AMD EPYC).", "r²SCAN+rVV10 relaxation in VASP, 6 runs (98 to 102 atoms): 832 to 2,666 s each on 16 vCPUs (AMD EPYC, Intel Xeon).", "r²SCAN response to a field in VASP (98 atoms): 3,821 s on 16 vCPUs (AMD EPYC).", "r²SCAN+rVV10 force constants in VASP (98 atoms): 489 s on 16 vCPUs (AMD EPYC).", "r²SCAN+rVV10 elastic constants in VASP, 6 runs (98 to 102 atoms): 846 to 1,468 s each on 16 vCPUs (AMD EPYC, Intel Xeon).", "HSE06 levels in VASP, 4 runs (98 to 102 atoms): 154 to 308 s each on 16 vCPUs (AMD EPYC, Intel Xeon).", "r²SCAN optical spectrum in VASP, 4 runs (98 to 102 atoms): 445 to 791 s each on 16 vCPUs (AMD EPYC, Intel Xeon).", "r²SCAN response to a field in VASP, with no result, 3 runs: 67 to 13,735 s each on 16 vCPUs (AMD EPYC, Intel Xeon)."]}